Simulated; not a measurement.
{"formula": "InTe", "space_group": "Fm-3m", "property": "relaxed structure and ground state", "method": {"name": "PBE", "program": "dft", "in_general": "The crystal is relaxed with density functional theory in a plane-wave PAW code, using PBE, a GGA functional, with spin. DFT starts from a learned potential's guess (PET-MAD or PET-OMat) where that lies near the starting structure, and from the starting structure too where the guess goes far. A few collinear magnetic orders are tried wherever a moment survives, and the relaxation keeps the starting symmetry unless such an order lowers it. All this is at 0 K, for perfectly ordered crystals, without zero-point energy, spin–orbit coupling, a Hubbard U or long-range dispersion forces."}, "structure": {"cell": {"a": 6.289}, "sites": [["In", "4a", 0, 0, 0], ["Te", "4b", 0.5, 0.5, 0.5]], "relaxed_in": "PBE", "starting_structure": "a measured one from the Crystallography Open Database", "before_relaxation": {"space_group": "Fm-3m", "cell": {"a": 6.16}, "sites": [["In", "4a", 0, 0, 0], ["Te", "4b", 0.5, 0.5, 0.5]]}}, "values": {"volume_Å3_per_atom": 31.09, "density_g_per_cm3": 6.47, "formation_energy_eV_per_atom": -0.293, "band_gap_eV": 0.0, "magnetic_order": "none"}, "measured": ["Measured at an unlisted temperature: a = 6.160 Å (Science 147, 1569, 1965; COD 1539306). That crystal was made under high pressure. The relaxed volume is 6.4% larger."], "notes_on_the_results": {"notes": ["Relaxed InTe: space group Fm-3m, 2 atoms in the primitive cell, 31.09 Å³ per atom, 6.47 g/cm³", "Neighbours: In has 6 Te at 3.14 Å [InTe₆ octahedron]. Te has 6 In at 3.14 Å.", "Formation energy: −0.293 eV per atom, from tetragonal In (space group I4/mmm) and trigonal Te (space group P3_121).", "Magnetism: no moments survive from a start with parallel spins. The first, coarse run had moments, which died in the relaxation.", "Band gap (PBE): none, so it is a metal. The density of states at the Fermi level, averaged over about 0.1 eV, is 0.49 per eV per atom."]}, "run_times": {"this_calculation": ["PBE single point, 3 runs (2 atoms): from 3 s (5×5×5 k-mesh, spin-polarised) to 4 s (1,024 k-points, spin-polarised, light settings) on 4 vCPUs (AMD EPYC), summing to 10 s.", "PBE relaxation, 3 runs (2 atoms, 4 steps): from 6 s (15×15×15 k-mesh) to 9 s (12×12×12 k-mesh, spin-polarised) on 4 vCPUs, summing to 23 s.", "PBE single point with band energies (2 atoms, 9×9×9 k-mesh, bands at 132 k-points): 6 s on 4 vCPUs (AMD EPYC).", "Together these used 2.6 vCPU-minutes."]}}